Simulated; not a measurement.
{"formula": "Tb4PtGa12", "space_group": "Im-3m", "property": "electric field gradients and quadrupole couplings", "method": {"name": "r²SCAN", "program": "our DFT code", "known_error": "In our tests on 74 crystals, 83 quadrupole couplings of various elements lay typically 10% from the measured ones, and within 25% four times in five, though small ones can be far off."}, "notes": ["The gradients are for atoms at rest. Vzz is the tensor's principal value of largest size. A coupling is the size of eQVzz/h, for the isotope's tabulated quadrupole moment Q (Stone, IAEA, INDC(NDS)-0833, 2021). A site's number counts its element's sites in the structure's order.", "Spin–orbit coupling is left out, which can move the gradients at and beside Pt. In our tests it moved some heavy elements' by next to nothing, and Bi's in Bi₂Se₃ by over half.", "In our tests on five metals of lanthanides with 4f in the core, each relaxed in both codes, our DFT code's and VASP's gradients at atoms other than the lanthanide and Pt differed by up to a quarter, and small ones and their asymmetries by more.", "Any hyperfine field from the 4f moments of Tb is left out.", "The remaining notes are on the crystal's structure and ground state.", "Tb is calculated as trivalent, with its 4f electrons held in the core, so their moment and levels are left out. Its PAW file is pslibrary's, regenerated with an added f projector that was set by agreement with VASP.", "The ground state's values with spin–orbit coupling are our DFT code's without it, plus the changes that VASP finds in r²SCAN, since our DFT code can't add it with our PAW files that hold 4f electrons in the core."], "caution": "Some of these results are doubtful; see the notes after them.", "structure": {"cell": {"a": 8.57}, "sites": [["Tb", "8c", 0.25, 0.25, 0.25], ["Pt", "2a", 0, 0, 0], ["Ga", "12d", 0.25, 0, 0.5], ["Ga", "12e", 0.2979, 0, 0]], "relaxed_in": "r²SCAN", "starting_structure": "a calculated one from the Materials Project"}, "values": {"sites": {"Tb": {"Vzz_1e21_V_per_m2": null}, "Pt": {"Vzz_1e21_V_per_m2": 0.0}, "Ga1": {"Vzz_1e21_V_per_m2": 6.3, "asymmetry": 0.0, "Vzz_axis": "along ⟨100⟩", "isotope": "69Ga", "quadrupole_coupling_size_MHz": 26.0, "highest_NQR_line_MHz": 13.0}, "Ga2": {"Vzz_1e21_V_per_m2": -1.0, "asymmetry": 0.0, "Vzz_axis": "along ⟨100⟩ (towards a neighbouring Pt)", "isotope": "69Ga", "quadrupole_coupling_size_MHz": 4.15, "highest_NQR_line_MHz": 2.07}}}, "ground_state": {"method": "r²SCAN", "program": "our DFT code", "energy_above_hull_meV_per_atom": 0, "magnetic_order_without_4f_moments": "none"}, "notes_on_the_results": {"notes": ["In 10²¹ V/m², Vzz comes out as +9.27 (asymmetry 0.00) at Tb. That isn't given as a value, since the 4f electrons are frozen as a round shell, which leaves out their own gradient.", "At Ga2, a coarser mesh of k-points changes the gradient by 22%.", "By Löwdin's projections, Ga1's p orbital along the axis of Vzz holds 0.59 electrons, and the two across it 0.74 each on average; Ga2's p orbital along the axis of Vzz holds 0.72 electrons, and the two across it 0.71 each on average. These counts move charge from anions to cations, so they compare only between sites with like neighbours, and to about 0.03 electron. In our tests an imbalance of under 0.2 electron followed the gradient poorly."]}, "run_times": {"this_property": ["Our DFT code, r²SCAN single point with electric field gradients (17 atoms, 9×9×9 k-mesh): 10 s on 16 vCPUs (AMD EPYC).", "Our DFT code, r²SCAN single point with electric field gradients (17 atoms, 7×7×7 k-mesh): 17 s on 4 vCPUs (AMD EPYC).", "Our DFT code, r²SCAN single point (17 atoms, 7×7×7 k-mesh): 30 s on 4 vCPUs (AMD EPYC).", "Together these used 5.8 vCPU-minutes."]}}